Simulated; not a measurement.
{"formula": "AgGaCr4S8", "space_group": "F-43m", "property": "surface energy and band edges", "of": {"face": "(1 1 0)", "termination": "S (out of CrS), with Cr (out of CrS) at 0.16 Å, S at 0.32 Å, AgGaCr2S4 at 1.90 Å, S at 3.48 Å and CrS at 3.61 Å beneath it as cut"}, "method": {"name": "r²SCAN on a slab, with HSE06 for the band edges that are marked so", "program": "dft", "known_error": "Magnets with a gap are untested, and on ten faces of other crystals ionisation energies were on average 0.8 eV too low in r²SCAN and 0.4 eV off in HSE06, and up to 1.7 and 1.1 too low."}, "notes": ["The slab was started in the crystal's magnetic order, and no other was tried at the face.", "The band edges are the crystal's own, and leave out the face's states in the gap.", "The moments are sizes, for each element's outermost atoms, however deep those lie. Each is within a sphere whose radius is about 0.4 of its atom's shortest bond, so a change in that bond at the face changes the value by that alone.", "The cut isn't flat, but goes round some atoms.", "The cut breaks 11.1 Cr–S (2.48 Å) and 2.8 Ag–S (2.43 Å) bonds per nm², for the two new faces together.", "The slab's atoms weren't shaken in DFT, so any distortion that orders the orbitals at the face may have been missed. In our tests with a U on six faces whose ions have a choice of orbitals, shaking lowered two surface energies, by 12 and 23%.", "The slab is bare and stoichiometric. A learned potential (PET-OMat) chose its cut and starting positions, from which r²SCAN relaxed it, with its middle held. A reconstruction may have been missed.", "The remaining notes are on the crystal's structure and ground state.", "r²SCAN can choose the wrong magnetic order, or give one to a crystal that really has none."], "caution": "The crystal's structure or ground state is in some doubt; see the notes after the results.", "values": {"surface_energy_J_per_m2": 0.91, "ionisation_energy_eV": 5.94, "electron_affinity_eV": 4.7, "ionisation_energy_hse06_eV": 6.25, "electron_affinity_hse06_eV": 4.44, "gap_at_face_eV": 0.78, "filled_surface_states_above_valence_top_eV": 0.19, "empty_surface_states_below_conduction_bottom_eV": 0.28, "tensile_surface_stress_averaged_over_directions_N_per_m": 0.3, "outer_atoms_move_out_from_slab_middle_A": {"S": -0.14}, "moment_within_spheres_of_topmost_atoms_μB": {"Cr": 2.71}, "their_moment_within_spheres_in_the_crystal_μB": {"Cr": 2.74}}, "structure": {"cell": {"a": 10.099}, "sites": [["Ag", "4a", 0, 0, 0], ["Ga", "4c", 0.25, 0.25, 0.25], ["Cr", "16e", 0.6283, 0.6283, 0.6283], ["S", "16e", 0.3829, 0.3829, 0.3829], ["S", "16e", 0.8608, 0.8608, 0.8608]], "relaxed_in": "r²SCAN", "starting_structure": "a calculated one, made by putting other elements into a structure from the Materials Project or the Crystallography Open Database and relaxing it with the learned potential PET-OMat", "slab": {"atoms": 84, "thickness_A": 21.4, "surface_cell": {"a": 7.15, "b": 10.07, "gamma": 90.0}}}, "ground_state": {"method": "r²SCAN", "program": "dft", "energy_above_hull_meV_per_atom": 0, "magnetic_order": "antiferromagnetic"}, "notes_on_the_results": {"notes": ["The remaining notes are on the crystal's structure and ground state.", "In its magnetic order, a distortion strains the crystal by up to 0.2%, which is averaged out in the structure that is given.", "Without a U, the gap in r²SCAN of a compound with moments on an open d shell can be several times too narrow."]}, "run_times": {"this_property": ["The learned potential PET-OMat, first guess at the structure, which DFT may not use (28 atoms): 7 s on 4 vCPUs (AMD EPYC).", "The learned potential PET-OMat, screening and relaxations of candidate slabs, 8 runs: from 17 s (at most 96 atoms) to 3.6 min (at most 200 atoms, 1 face) on 16 vCPUs, summing to 18 min.", "r²SCAN single point, 13 runs (spin-polarised): from 32 s (56 atoms, 6 k-points, cell with vacuum) to 6.7 min (84 atoms, 40 k-points, cell with vacuum) on 16 vCPUs (AMD EPYC), summing to 46 min.", "r²SCAN single point, 5 runs (28 atoms, spin-polarised): from 36 s (3×3×3 k-mesh) to 76 s (36 k-points) on 4 vCPUs (AMD EPYC), summing to 5.0 min.", "r²SCAN single point, 4 runs (spin-polarised, cell with vacuum): from 11 min (140 atoms, 30 k-points) to 15 min (140 atoms, 32 k-points) on 32 vCPUs (Intel Xeon), summing to 52 min.", "r²SCAN single point (28 atoms, 448 k-points, spin-polarised): 8.9 min on 4 vCPUs (Intel Xeon Platinum 8259CL).", "r²SCAN single point, 2 runs (28 atoms, spin-polarised): 29 s (60 k-points) and 2.4 min (480 k-points) on 16 vCPUs (AMD EPYC).", "r²SCAN single point (28 atoms, 512 k-points, spin-polarised): 8 s on one H100 GPU.", "r²SCAN relaxation in a fixed cell, 2 runs (spin-polarised, cell with vacuum, 5 steps): 76 s (56 atoms, 6 k-points) and 3.3 min (84 atoms, 12 k-points) on 16 vCPUs (AMD EPYC).", "r²SCAN single point with band energies (84 atoms, 12 k-points, bands at 14 k-points, spin-polarised, cell with vacuum): 2.9 min on 16 vCPUs (AMD EPYC).", "r²SCAN single point with band energies (28 atoms, 18 k-points, bands at 1 k-point, spin-polarised): 32 s on 4 vCPUs (AMD EPYC).", "HSE06 single point with band energies (28 atoms, 18 k-points, bands at 1 k-point, spin-polarised): 69 s on 16 vCPUs (AMD EPYC).", "HSE06 single point (56 atoms, 6 k-points, spin-polarised, cell with vacuum): 7.0 min on 16 vCPUs (AMD EPYC).", "Together these used 51 vCPU-hours and 8 s of an H100.", "These runs were for 7 cuts of its faces together."]}}